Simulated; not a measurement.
{"formula": "C17H16Cl3N3O", "space_group": "P-1", "property": "relaxed structure and formation energy", "method": {"name": "r²SCAN+rVV10", "program": "dft", "known_error": "On molecular and organic crystals with hydrogen in our tests, none with a Hubbard U, it put 14 formation energies 0.1 eV per atom below their measured enthalpies, and made volumes 5% too small, on average. Its competing phases and elements may have used any of our builds. Put on one zero, their energies agreed within 0.13 meV per atom in nine of ten, but about one magnetic run in fifty ended in another state."}, "notes": ["The hull is built from a list of measured and predicted phases of these elements, in the same method. Most of those were relaxed by a learned potential and then loosely by DFT, which in a few left the potential's cell as it was.", "The formation energy leaves out zero-point energy, which matters with so much hydrogen, and in our tests those of compounds rich in N–H bonds lay 0.06 to 0.19 eV per atom below their measured enthalpies.", "The cohesive energy is relative to free atoms, and not to free molecules.", "An organic compound can lie far above the hull and still keep, since its bonds change only over high barriers.", "The groups are judged by their atoms' distances, and leave out bonds to metals.", "A label such as C1 counts that element's sites, in the structure's order.", "The formation energy is relative to graphite, H₂ molecules, O₂ molecules, N₂ molecules and Cl₂ molecules.", "Our list of phases has no other structure of this formula, so none was compared.", "In a crystal of molecules, the gap in r²SCAN+rVV10 was typically 35 to 45% narrower than by G₀W₀ in our tests."], "structure": {"cell": {"a": 7.574, "b": 9.299, "c": 12.61, "alpha": 94.75, "beta": 92.74, "gamma": 107.6}, "sites": [["C", "2i", 0.0006, 0.2018, 0.0648], ["C", "2i", 0.0831, 0.6346, 0.3237], ["C", "2i", 0.0953, 0.4898, 0.3218], ["C", "2i", 0.1384, 0.7214, 0.2391], ["C", "2i", 0.1481, 0.4214, 0.2301], ["C", "2i", 0.1482, 0.3049, 0.0061], ["C", "2i", 0.166, 0.2703, 0.2375], ["C", "2i", 0.1858, 0.5019, 0.1384], ["C", "2i", 0.1905, 0.6551, 0.149], ["C", "2i", 0.2002, 0.1083, 0.3829], ["C", "2i", 0.2655, 0.2404, 0.3318], ["C", "2i", 0.2993, 0.0878, 0.4729], ["C", "2i", 0.3257, 0.3342, 0.8501], ["C", "2i", 0.4319, 0.3498, 0.3724], ["C", "2i", 0.4656, 0.1964, 0.5119], ["C", "2i", 0.4679, 0.673, 0.539], ["C", "2i", 0.4744, 0.9484, 0.8406], ["H", "2i", 0.0733, 0.904, 0.9831], ["H", "2i", 0.0581, 0.4256, 0.3895], ["H", "2i", 0.0707, 0.0234, 0.3533], ["H", "2i", 0.0954, 0.7388, 0.9075], ["H", "2i", 0.1048, 0.1411, 0.8842], ["H", "2i", 0.1353, 0.8373, 0.2431], ["H", "2i", 0.2323, 0.7191, 0.0815], ["H", "2i", 0.2466, -0.014, 0.5124], ["H", "2i", 0.2707, 0.4184, 0.8166], ["H", "2i", 0.3522, 0.2601, 0.7854], ["H", "2i", 0.3381, 0.588, 0.5097], ["H", "2i", 0.3877, 0.0166, 0.1881], ["H", "2i", 0.4546, 0.3948, 0.8978], ["H", "2i", 0.4834, 0.4524, 0.3333], ["H", "2i", 0.4572, 0.8215, 0.4183], ["H", "2i", 0.4531, 0.0299, 0.9017], ["O", "2i", 0.108, 0.0279, 0.1531], ["N", "2i", 0.0943, 0.1636, 0.1585], ["N", "2i", 0.1944, 0.2427, 0.9164], ["N", "2i", 0.2278, 0.4465, 0.0415], ["Cl", "2i", 0.0094, 0.2906, 0.5692], ["Cl", "2i", 0.3081, 0.9274, 0.7314], ["Cl", "2i", 0.4506, 0.7749, 0.8973]], "relaxed_in": "r²SCAN+rVV10", "before_relaxation": {"source": "a measured one from the Crystallography Open Database", "space_group": "P-1", "cell": {"a": 7.831, "b": 9.461, "c": 12.695, "alpha": 94.28, "beta": 93.82, "gamma": 108.5}, "sites": [["C", "2i", 0.0026, 0.2017, 0.0639], ["C", "2i", 0.0853, 0.6283, 0.3208], ["C", "2i", 0.0946, 0.4858, 0.3198], ["C", "2i", 0.138, 0.7137, 0.2369], ["C", "2i", 0.1457, 0.4193, 0.2302], ["C", "2i", 0.1491, 0.306, 0.0082], ["C", "2i", 0.1608, 0.2688, 0.2379], ["C", "2i", 0.1854, 0.4988, 0.1402], ["C", "2i", 0.189, 0.6489, 0.1489], ["C", "2i", 0.191, 0.111, 0.3852], ["C", "2i", 0.2582, 0.2395, 0.3332], ["C", "2i", 0.2887, 0.0903, 0.4745], ["C", "2i", 0.3237, 0.3365, 0.8553], ["C", "2i", 0.4238, 0.3453, 0.3721], ["C", "2i", 0.4539, 0.1952, 0.5116], ["C", "2i", 0.4783, 0.678, 0.5396], ["C", "2i", 0.4848, 0.942, 0.8313], ["H", "2i", 0.0617, 0.8906, 0.9836], ["H", "2i", 0.0664, 0.4321, 0.3801], ["H", "2i", 0.0786, 0.0379, 0.3593], ["H", "2i", 0.0862, 0.749, 0.9159], ["H", "2i", 0.121, 0.1605, 0.8926], ["H", "2i", 0.1387, 0.8145, 0.2401], ["H", "2i", 0.228, 0.7076, 0.0922], ["H", "2i", 0.2419, 0.0037, 0.5104], ["H", "2i", 0.2789, 0.4137, 0.828], ["H", "2i", 0.3422, 0.2726, 0.7957], ["H", "2i", 0.3643, 0.6066, 0.5144], ["H", "2i", 0.402, 0.038, 0.2038], ["H", "2i", 0.4387, 0.3844, 0.8989], ["H", "2i", 0.4697, 0.4338, 0.3379], ["H", "2i", 0.4794, 0.8202, 0.4275], ["H", "2i", 0.4999, 0.0277, 0.8849], ["O", "2i", 0.1015, 0.029, 0.1553], ["N", "2i", 0.0908, 0.1645, 0.1593], ["N", "2i", 0.1925, 0.246, 0.9192], ["N", "2i", 0.23, 0.445, 0.0442], ["Cl", "2i", 0.0003, 0.2976, 0.573], ["Cl", "2i", 0.3083, 0.9296, 0.7377], ["Cl", "2i", 0.4501, 0.7781, 0.896]]}}, "values": {"formation_energy_eV_per_atom": -0.071, "energy_above_hull_meV_per_atom": 343, "cohesive_energy_eV_per_atom": 4.81, "band_gap_eV": 2.71, "gap_is_direct": false, "least_direct_gap_eV": 2.73, "density_g_per_cm3": 1.52, "volume_Å3_per_atom": 10.51, "magnetic_order": "none", "covalent_groups_of_non_metals_per_formula_unit": {"C16H14ClN3O": 1, "CH2Cl2": 1}, "dimensions_of_bonding": 0, "is_polar": false, "nearest_neighbours_Å": {"H–N": 1.02, "C–H": 1.08, "O–N": 1.29, "C–N": 1.3, "C–C": 1.38, "C–Cl": 1.74}, "neighbours": {"C1": "2 H at 1.09 Å (111° apart), 1 N at 1.47 Å and 1 C at 1.50 Å (N–C–C 107°)", "C2": "2 C at 1.38 and 1.39 Å (121° apart) and 1 Cl at 1.74 Å", "C3, C4, C9, C10, C12, C14, C15 and C16": "1 H at 1.08 Å and 2 C at 1.38 to 1.41 Å (C–C–C 119 to 122°)", "C5 and C11": "3 C at 1.40 to 1.47 Å", "C6": "2 N at 1.30 and 1.34 Å (122° apart) and 1 C at 1.50 Å", "C7 and C8": "1 N at 1.32 to 1.38 Å and 2 C at 1.41 to 1.47 Å", "C13": "3 H (2 at 1.09 and 1 at 1.10 Å) and 1 N at 1.45 Å", "C17": "2 H at 1.09 Å (113° apart) and 2 Cl at 1.78 Å (Cl–C–Cl 112°)", "H1, H2, H3, H4, H6, H7, H8, H9, H10, H11, H12, H13, H14, H15 and H16": "1 C at 1.08 to 1.10 Å", "H5": "1 N at 1.02 Å, facing 1 O at 1.89 Å (N–H···O 164°)", "O": "1 N at 1.29 Å", "N1": "1 O at 1.29 Å and 2 C at 1.32 and 1.47 Å", "N2": "1 H at 1.02 Å and 2 C at 1.34 and 1.45 Å (C–N–C 121°)", "N3": "2 C at 1.30 and 1.38 Å (120° apart)", "Cl1, Cl2 and Cl3": "1 C at 1.74 to 1.78 Å"}, "lowest_mixture_of_other_formulas": [{"formula": "NH4Cl", "space_group": "P-43m", "share_of_atoms": 0.45, "formation_energy_eV_per_atom": -0.706, "structure_is_from": "the Materials Project"}, {"formula": "C", "share_of_atoms": 0.412}, {"formula": "H2O", "space_group": "R-3", "share_of_atoms": 0.075, "formation_energy_eV_per_atom": -1.067, "structure_is_from": "the Materials Project"}, {"formula": "CH4", "space_group": "I-43m", "share_of_atoms": 0.062, "formation_energy_eV_per_atom": -0.258, "structure_is_from": "the Materials Project"}], "energy_above_that_mixture_meV_per_atom": 343}, "measured": ["Measured at 173 K: a = 7.831 Å, b = 9.461 Å, c = 12.695 Å, α = 94.28°, β = 93.82° and γ = 108.50° (Fischer, Acta Crystallographica E, 2012; COD 2234223). The relaxed volume is 5.0% smaller. In the measured cell, the relaxed fractional coordinates put every atom but H within 0.17 Å of its measured place, and every H within 0.45 Å. A measured place of H is often rough, above all where it was found with X-rays, which hardly see H and put it too near the atom that it is bonded to."], "notes_on_the_results": {"notes": ["DFT reaches this structure both by itself and after a learned potential has taken the relaxation's first steps. No distortion of lower symmetry was looked for, except any that an order of spins or orbitals brings, so the crystal may be unstable against one.", "Its volume ends 5% smaller than in the measured structure from which it began. The calculation leaves out thermal and zero-point expansion.", "The strongest bonds, judged by their lengths, form separate C₁₆H₁₄ON₃Cl and CH₂Cl₂ groups, and the shortest contact between those is H–O at 1.89 Å. That joins two of one kind of part, and not parts of different kinds. Between atoms other than H it is O–N at 2.88 Å.", "No moments survive from a start with parallel spins.", "The band gap is indirect, from the zone-boundary point k = (0.5, −0.5, 0.5) to the zone-boundary point k = (0.5, 0, 0). The least direct gap lies at a point near k = (0.41, −0.34, 0.12). Here k is in the reciprocal axes of the conventional cell."]}, "run_times": {"relaxation_and_ground_state": ["The learned potential PET-MAD, first guess at the structure, which DFT may not use (80 atoms): 48 s on 4 vCPUs (AMD EPYC).", "r²SCAN+rVV10 single point, 2 runs (80 atoms, 12 k-points, spin-polarised): 11 to 24 s each on 16 vCPUs.", "r²SCAN+rVV10 relaxation, 3 runs (80 atoms): from 23 s (60 k-points, 2 steps) to 1.7 min (12 k-points, 14 steps) on 16 vCPUs, summing to 3.0 min.", "r²SCAN+rVV10 single point with band energies, 3 runs (80 atoms, 12 k-points): from 11 s (bands at 15 k-points) to 41 s (bands at 53 k-points) on 16 vCPUs, summing to 78 s.", "Together these used 82 vCPU-minutes."]}}